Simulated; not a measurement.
{"material": "amorphous Hf₀.₇Ge₀.₃O₁.₄₅N₀.₃₆ on 4H-SiC", "family": "amorphous insulators on GaN and silicon carbide", "design": {"channel": "4H-SiC", "host": "Hf", "guest": "Ge", "share": 0.3, "nitrogen": 0.2}, "what": "one periodic stack of amorphous Hf₀.₇Ge₀.₃O₁.₄₅N₀.₃₆ and 4H-SiC(0001), with two interfaces", "formula": "Hf26C120Ge11H24N16O62Si120", "method": "Quenched from the melt with the learned potential PET-MAD, and partly relaxed in r²SCAN with the channel's inner planes held. The barriers use this stack's line-up, HSE06 edges for the channel, and dielectric-dependent PBE0 edges for the vibrating glass. The channel is two mirrored halves, whose backs are capped with hydrogen and face each other across a gap.", "check_against_measurements": {"summary": "Barriers for holes were compared with 18 photoemission values from three groups, mostly of simple oxides on GaN. A change of insulator within one group's values was 0.63 eV off, against 1.03 eV for predicting no change, but among the metal oxides alone it was hardly better than predicting no change. Barriers for electrons failed the same check (1.6 eV off, no better than no change), and oxynitrides, the interface's own dipole and the other properties are unchecked.", "properties": {"barrier for holes": {"bar": "missed, with an error in a change of 0.63 eV, where 0.5 was allowed and predicting no change gives 1.03", "least_change_taken_as_resolved": "0.65 eV"}}, "failed": {"barrier for electrons": "an error in a change of 1.63 eV, against a bar of 0.50 and 1.60 for predicting no change"}}, "known_limit": "Against 12 measured cases on GaN and SiC, ten of this method's conduction edges were within about 0.8 eV, as often high as low. MgO's was about 3 eV too low, and that of an oxide of Al and Ti 1.5 eV too high. So a change in the barrier for electrons between insulators was no better than predicting none.", "caveats": ["By our own rule, a cell is partly crystallised if its cations' strongest Bragg peak is over half a perfect crystal's. Glassy ones have 0.15 to 0.4 of it, and some lie between.", "The hybrid's gaps of these glasses can miss those of real films by about 2 eV either way. Silica's is 9.9 eV against a measured 8.9 (Afanas'ev and Stesmans, 2000), and MgO's barriers on GaN are 2.3 eV for holes and 0.1 for electrons, against a measured 1.2 and 2.8 (Supardan and colleagues, 2019)."], "against_photoemission": "This very pair wasn't compared. In the check's HfO₂ on 4H-SiC, the insulator's conduction edge over the channel's valence edge is 0.23 eV above one group's measured value, and the barrier for holes is 0.57 eV above one group's measured value. Nitrogen moves the valence edge, and this design may miss by another amount.", "quench_ps": 13.8, "partly_crystallised": false, "strongest_bragg_peak_of_the_cations": 0.237, "barriers_ev": {"electrons": 0.093, "holes": 1.662}, "r2scan_gap_at_one_k_point_ev": 0.102, "largest_force_left_ev_angstrom": 0.979, "structure_from_learned_potential": {"lattice_angstrom": [[9.228, 5.328, 0.0], [-9.228, 5.328, 0.0], [0.0, 0.0, 45.565]], "sites_fractional": [["Si", 0.9987, 0.5046, 0.6008], ["Si", 0.168, 0.8369, 0.6007], ["Si", 0.9975, 0.0015, 0.6014], ["Si", 0.1629, 0.3399, 0.6032], ["Si", 0.3356, 0.6706, 0.6026], ["Si", 0.3323, 0.1746, 0.6021], ["Si", 0.4981, 0.5031, 0.5982], ["Si", 0.666, 0.8374, 0.6016], ["Si", 0.5022, 0.008, 0.6044], ["Si", 0.6616, 0.3362, 0.6014], ["Si", 0.8323, 0.672, 0.6013], ["Si", 0.829, 0.1733, 0.6038], ["C", 0.1681, 0.6698, 0.5874], ["C", 0.3348, 0.0066, 0.5888], ["C", 0.1645, 0.1724, 0.5887], ["C", 0.33, 0.5021, 0.587], ["C", 0.4991, 0.8391, 0.5886], ["C", 0.4984, 0.336, 0.5862], ["C", 0.6664, 0.671, 0.5866], ["C", 0.8319, 0.006, 0.5886], ["C", 0.6649, 0.1715, 0.5878], ["C", 0.8305, 0.5026, 0.5882], ["C", 0.0002, 0.836, 0.5865], ["C", 0.9969, 0.3359, 0.588], ["Si", 0.1673, 0.6671, 0.5464], ["Si", 0.3341, 0.0014, 0.547], ["Si", 0.1664, 0.1681, 0.5469], ["Si", 0.332, 0.5001, 0.5461], ["Si", 0.4995, 0.8346, 0.547], ["Si", 0.4997, 0.333, 0.5457], ["Si", 0.667, 0.6679, 0.5459], ["Si", 0.8329, 0.0015, 0.547], ["Si", 0.6663, 0.1672, 0.5468], ["Si", 0.8327, 0.5001, 0.5465], ["Si", 1.0, 0.8336, 0.546], ["Si", 0.9993, 0.3332, 0.5468], ["C", 0.1667, 0.5, 0.5325], ["C", 0.3333, 0.8333, 0.5325], ["C", 0.1667, 1.0, 0.5325], ["C", 0.3333, 0.3333, 0.5325], ["C", 0.5, 0.6667, 0.5325], ["C", 0.5, 0.1667, 0.5325], ["C", 0.6667, 0.5, 0.5325], ["C", 0.8333, 0.8333, 0.5325], ["C", 0.6667, 1.0, 0.5325], ["C", 0.8333, 0.3333, 0.5325], ["C", 0.0, 0.6667, 0.5325], ["C", 0.0, 0.1667, 0.5325], ["Si", 0.1667, 0.5, 0.4909], ["Si", 0.3333, 0.8333, 0.4909], ["Si", 0.1667, 1.0, 0.4909], ["Si", 0.3333, 0.3333, 0.4909], ["Si", 0.5, 0.6667, 0.4909], ["Si", 0.5, 0.1667, 0.4909], ["Si", 0.6667, 0.5, 0.4909], ["Si", 0.8333, 0.8333, 0.4909], ["Si", 0.6667, 1.0, 0.4909], ["Si", 0.8333, 0.3333, 0.4909], ["Si", 0.0, 0.6667, 0.4909], ["Si", 0.0, 0.1667, 0.4909], ["C", 0.1667, 0.6667, 0.4771], ["C", 0.3333, 0.0, 0.4771], ["C", 0.1667, 0.1667, 0.4771], ["C", 0.3333, 0.5, 0.4771], ["C", 0.5, 0.8333, 0.4771], ["C", 0.5, 0.3333, 0.4771], ["C", 0.6667, 0.6667, 0.4771], ["C", 0.8333, 0.0, 0.4771], ["C", 0.6667, 0.1667, 0.4771], ["C", 0.8333, 0.5, 0.4771], ["C", 0.0, 0.8333, 0.4771], ["C", 0.0, 0.3333, 0.4771], ["Si", 0.1667, 0.6667, 0.4356], ["Si", 0.3333, 0.0, 0.4356], ["Si", 0.1667, 0.1667, 0.4356], ["Si", 0.3333, 0.5, 0.4356], ["Si", 0.5, 0.8333, 0.4356], ["Si", 0.5, 0.3333, 0.4356], ["Si", 0.6667, 0.6667, 0.4356], ["Si", 0.8333, 0.0, 0.4356], ["Si", 0.6667, 0.1667, 0.4356], ["Si", 0.8333, 0.5, 0.4356], ["Si", 0.0, 0.8333, 0.4356], ["Si", 0.0, 0.3333, 0.4356], ["C", 1.0, 0.5, 0.422], ["C", 0.1667, 0.8333, 0.422], ["C", 0.0, 0.0, 0.422], ["C", 0.1667, 0.3333, 0.422], ["C", 0.3333, 0.6667, 0.422], ["C", 0.3333, 0.1667, 0.422], ["C", 0.5, 0.5, 0.422], ["C", 0.6667, 0.8333, 0.422], ["C", 0.5, 1.0, 0.422], ["C", 0.6667, 0.3333, 0.422], ["C", 0.8333, 0.6667, 0.422], ["C", 0.8333, 0.1667, 0.422], ["Si", 1.0, 0.5, 0.3804], ["Si", 0.1667, 0.8333, 0.3804], ["Si", 0.0, 0.0, 0.3804], ["Si", 0.1667, 0.3333, 0.3804], ["Si", 0.3333, 0.6667, 0.3804], ["Si", 0.3333, 0.1667, 0.3804], ["Si", 0.5, 0.5, 0.3804], ["Si", 0.6667, 0.8333, 0.3804], ["Si", 0.5, 1.0, 0.3804], ["Si", 0.6667, 0.3333, 0.3804], ["Si", 0.8333, 0.6667, 0.3804], ["Si", 0.8333, 0.1667, 0.3804], ["C", 0.1667, 0.6667, 0.3666], ["C", 0.3333, 0.0, 0.3666], ["C", 0.1667, 0.1667, 0.3666], ["C", 0.3333, 0.5, 0.3666], ["C", 0.5, 0.8333, 0.3666], ["C", 0.5, 0.3333, 0.3666], ["C", 0.6667, 0.6667, 0.3666], ["C", 0.8333, 0.0, 0.3666], ["C", 0.6667, 0.1667, 0.3666], ["C", 0.8333, 0.5, 0.3666], ["C", 0.0, 0.8333, 0.3666], ["C", 0.0, 0.3333, 0.3666], ["H", 0.1667, 0.6667, 0.3431], ["H", 0.3333, 0.0, 0.3431], ["H", 0.1667, 0.1667, 0.3431], ["H", 0.3333, 0.5, 0.3431], ["H", 0.5, 0.8333, 0.3431], ["H", 0.5, 0.3333, 0.3431], ["H", 0.6667, 0.6667, 0.3431], ["H", 0.8333, 0.0, 0.3431], ["H", 0.6667, 0.1667, 0.3431], ["H", 0.8333, 0.5, 0.3431], ["H", 0.0, 0.8333, 0.3431], ["H", 0.0, 0.3333, 0.3431], ["Si", 0.9972, 0.5009, 0.9987], ["Si", 0.1667, 0.8331, 0.9996], ["Si", 0.0011, 0.002, 0.0001], ["Si", 0.1662, 0.3331, 0.0021], ["Si", 0.3279, 0.663, 0.9999], ["Si", 0.3307, 0.1689, 0.9992], ["Si", 0.4992, 0.5038, 0.0003], ["Si", 0.6678, 0.8371, 0.9986], ["Si", 0.5009, 0.0026, 0.0016], ["Si", 0.6616, 0.3381, 0.997], ["Si", 0.8316, 0.673, 0.9979], ["Si", 0.8324, 0.1684, 1.0], ["C", 0.1636, 0.6662, 0.0142], ["C", 0.3322, 0.0019, 0.0133], ["C", 0.1651, 0.1666, 0.0144], ["C", 0.3318, 0.5002, 0.0145], ["C", 0.4983, 0.8323, 0.0131], ["C", 0.4973, 0.3348, 0.0133], ["C", 0.6666, 0.6708, 0.0135], ["C", 0.834, 0.0021, 0.0135], ["C", 0.6667, 0.172, 0.0135], ["C", 0.8308, 0.5032, 0.0118], ["C", 0.0003, 0.8353, 0.0131], ["C", 0.999, 0.3352, 0.0137], ["Si", 0.1658, 0.6665, 0.0552], ["Si", 0.333, 0.0003, 0.055], ["Si", 0.1664, 0.1664, 0.0556], ["Si", 0.3332, 0.5002, 0.0556], ["Si", 0.4998, 0.8327, 0.0549], ["Si", 0.4999, 0.3334, 0.0548], ["Si", 0.6671, 0.6676, 0.0548], ["Si", 0.8334, 0.0001, 0.055], ["Si", 0.6669, 0.1684, 0.0549], ["Si", 0.8327, 0.5006, 0.0541], ["Si", 0.9998, 0.8332, 0.0548], ["Si", 0.9996, 0.3339, 0.0552], ["C", 0.1667, 0.5, 0.069], ["C", 0.3333, 0.8333, 0.069], ["C", 0.1667, 1.0, 0.069], ["C", 0.3333, 0.3333, 0.069], ["C", 0.5, 0.6667, 0.069], ["C", 0.5, 0.1667, 0.069], ["C", 0.6667, 0.5, 0.069], ["C", 0.8333, 0.8333, 0.069], ["C", 0.6667, 1.0, 0.069], ["C", 0.8333, 0.3333, 0.069], ["C", 0.0, 0.6667, 0.069], ["C", 0.0, 0.1667, 0.069], ["Si", 0.1667, 0.5, 0.1105], ["Si", 0.3333, 0.8333, 0.1105], ["Si", 0.1667, 1.0, 0.1105], ["Si", 0.3333, 0.3333, 0.1105], ["Si", 0.5, 0.6667, 0.1105], ["Si", 0.5, 0.1667, 0.1105], ["Si", 0.6667, 0.5, 0.1105], ["Si", 0.8333, 0.8333, 0.1105], ["Si", 0.6667, 1.0, 0.1105], ["Si", 0.8333, 0.3333, 0.1105], ["Si", 0.0, 0.6667, 0.1105], ["Si", 0.0, 0.1667, 0.1105], ["C", 0.1667, 0.6667, 0.1244], ["C", 0.3333, 0.0, 0.1244], ["C", 0.1667, 0.1667, 0.1244], ["C", 0.3333, 0.5, 0.1244], ["C", 0.5, 0.8333, 0.1244], ["C", 0.5, 0.3333, 0.1244], ["C", 0.6667, 0.6667, 0.1244], ["C", 0.8333, 0.0, 0.1244], ["C", 0.6667, 0.1667, 0.1244], ["C", 0.8333, 0.5, 0.1244], ["C", 0.0, 0.8333, 0.1244], ["C", 0.0, 0.3333, 0.1244], ["Si", 0.1667, 0.6667, 0.1658], ["Si", 0.3333, 0.0, 0.1658], ["Si", 0.1667, 0.1667, 0.1658], ["Si", 0.3333, 0.5, 0.1658], ["Si", 0.5, 0.8333, 0.1658], ["Si", 0.5, 0.3333, 0.1658], ["Si", 0.6667, 0.6667, 0.1658], ["Si", 0.8333, 0.0, 0.1658], ["Si", 0.6667, 0.1667, 0.1658], ["Si", 0.8333, 0.5, 0.1658], ["Si", 0.0, 0.8333, 0.1658], ["Si", 0.0, 0.3333, 0.1658], ["C", 1.0, 0.5, 0.1795], ["C", 0.1667, 0.8333, 0.1795], ["C", 0.0, 0.0, 0.1795], ["C", 0.1667, 0.3333, 0.1795], ["C", 0.3333, 0.6667, 0.1795], ["C", 0.3333, 0.1667, 0.1795], ["C", 0.5, 0.5, 0.1795], ["C", 0.6667, 0.8333, 0.1795], ["C", 0.5, 1.0, 0.1795], ["C", 0.6667, 0.3333, 0.1795], ["C", 0.8333, 0.6667, 0.1795], ["C", 0.8333, 0.1667, 0.1795], ["Si", 1.0, 0.5, 0.221], ["Si", 0.1667, 0.8333, 0.221], ["Si", 0.0, 0.0, 0.221], ["Si", 0.1667, 0.3333, 0.221], ["Si", 0.3333, 0.6667, 0.221], ["Si", 0.3333, 0.1667, 0.221], ["Si", 0.5, 0.5, 0.221], ["Si", 0.6667, 0.8333, 0.221], ["Si", 0.5, 1.0, 0.221], ["Si", 0.6667, 0.3333, 0.221], ["Si", 0.8333, 0.6667, 0.221], ["Si", 0.8333, 0.1667, 0.221], ["C", 0.1667, 0.6667, 0.2349], ["C", 0.3333, 0.0, 0.2349], ["C", 0.1667, 0.1667, 0.2349], ["C", 0.3333, 0.5, 0.2349], ["C", 0.5, 0.8333, 0.2349], ["C", 0.5, 0.3333, 0.2349], ["C", 0.6667, 0.6667, 0.2349], ["C", 0.8333, 0.0, 0.2349], ["C", 0.6667, 0.1667, 0.2349], ["C", 0.8333, 0.5, 0.2349], ["C", 0.0, 0.8333, 0.2349], ["C", 0.0, 0.3333, 0.2349], ["H", 0.1667, 0.6667, 0.2584], ["H", 0.3333, 0.0, 0.2584], ["H", 0.1667, 0.1667, 0.2584], ["H", 0.3333, 0.5, 0.2584], ["H", 0.5, 0.8333, 0.2584], ["H", 0.5, 0.3333, 0.2584], ["H", 0.6667, 0.6667, 0.2584], ["H", 0.8333, 0.0, 0.2584], ["H", 0.6667, 0.1667, 0.2584], ["H", 0.8333, 0.5, 0.2584], ["H", 0.0, 0.8333, 0.2584], ["H", 0.0, 0.3333, 0.2584], ["O", 0.815, 0.1868, 0.6391], ["N", 0.9173, 0.2406, 0.7639], ["O", 0.6939, 0.5367, 0.845], ["O", 0.3674, 0.5684, 0.8558], ["O", 0.784, 0.2337, 0.9001], ["N", 0.1953, 0.9885, 0.8418], ["Hf", 0.5588, 0.6908, 0.7302], ["Hf", 0.6132, 0.4884, 0.9331], ["N", 0.5263, 0.4738, 0.6862], ["Hf", 0.6689, 0.1761, 0.6693], ["O", 0.086, 0.8721, 0.7459], ["N", 0.8357, 0.6914, 0.9599], ["Hf", 0.8323, 0.8654, 0.9338], ["O", 0.678, 0.0703, 0.7041], ["N", 0.3142, 0.6496, 0.9625], ["N", 0.572, 0.8444, 0.7599], ["O", 0.0307, 0.4359, 0.852], ["Hf", 0.1804, 0.8969, 0.8833], ["O", 0.3971, 0.5649, 0.7979], ["Hf", 0.3764, 0.368, 0.7793], ["O", 0.3415, 0.2022, 0.6375], ["O", 0.2396, 0.6912, 0.7454], ["O", 0.9815, 0.8198, 0.9073], ["Ge", 0.1587, 0.4853, 0.9478], ["O", 0.4409, 0.39, 0.9061], ["Hf", 0.4451, 0.7648, 0.8704], ["O", 0.1702, 0.8251, 0.9636], ["Hf", 0.0345, 0.146, 0.771], ["O", 0.6576, 0.8235, 0.6367], ["N", 0.3886, 0.2508, 0.8187], ["Ge", 0.8475, 0.3622, 0.7707], ["O", 0.8105, 0.5272, 0.9096], ["O", 0.7113, 0.7768, 0.6965], ["O", 0.5476, 0.8474, 0.8251], ["O", 0.8804, 0.9981, 0.7428], ["O", 0.5923, 0.4398, 0.7873], ["O", 0.546, 0.2593, 0.8693], ["N", 0.0745, 0.9842, 0.6941], ["O", 0.3754, 0.9082, 0.8675], ["Hf", 0.2086, 0.4566, 0.8295], ["Hf", 0.3664, 0.8344, 0.9374], ["Ge", 0.538, 0.7459, 0.7938], ["N", 0.9843, 0.7483, 0.8031], ["O", 0.1774, 0.32, 0.7959], ["O", 0.0045, 0.6771, 0.8599], ["Hf", 0.5334, 0.667, 0.6642], ["O", 0.5185, 0.0413, 0.9128], ["Ge", 0.4905, 0.34, 0.6576], ["O", 0.9621, 0.0198, 0.8077], ["O", 0.1252, 0.3973, 0.9136], ["O", 0.5039, 0.5114, 0.9649], ["O", 0.9977, 0.988, 0.6363], ["O", 0.0086, 0.5138, 0.6366], ["Hf", 0.0127, 0.8365, 0.6589], ["Hf", 0.1456, 0.7544, 0.7741], ["O", 0.508, 0.0035, 0.9655], ["O", 0.4412, 0.7433, 0.9119], ["Hf", 0.3437, 0.2576, 0.8725], ["Hf", 0.8139, 0.6599, 0.8772], ["O", 0.3078, 0.168, 0.9638], ["Ge", 0.0209, 0.9028, 0.8246], ["O", 0.8397, 0.6827, 0.6366], ["O", 0.6536, 0.919, 0.8748], ["O", 0.1674, 0.8362, 0.6363], ["N", 0.9225, 0.5359, 0.75], ["O", 0.6927, 0.6947, 0.9078], ["O", 0.7478, 0.6842, 0.7471], ["Ge", 0.1632, 0.5242, 0.6534], ["O", 0.5204, 0.0305, 0.6395], ["Hf", 0.1645, 0.166, 0.9352], ["O", 0.1837, 0.7479, 0.912], ["Hf", 0.715, 0.0662, 0.7456], ["O", 0.8243, 0.1649, 0.9642], ["N", 0.0025, 0.4983, 0.9604], ["O", 0.1638, 0.2828, 0.86], ["O", 0.3071, 0.9468, 0.7872], ["N", 0.2387, 0.0938, 0.9012], ["O", 0.6414, 0.3341, 0.6378], ["Ge", 0.3556, 0.0634, 0.8176], ["O", 0.6676, 0.2165, 0.7615], ["O", 0.9334, 0.6872, 0.6957], ["O", 0.2909, 0.8905, 0.7024], ["O", 0.4885, 0.2114, 0.687], ["O", 0.8252, 0.1461, 0.8489], ["Hf", 0.9804, 0.2564, 0.8837], ["N", 0.4281, 0.6985, 0.6982], ["Hf", 0.9864, 0.6603, 0.9368], ["Hf", 0.7792, 0.6255, 0.7859], ["O", 0.6876, 0.8532, 0.9628], ["O", 0.8023, 0.373, 0.6918], ["O", 0.9612, 0.0868, 0.9113], ["O", 0.151, 0.6119, 0.8091], ["O", 0.4986, 0.4977, 0.6338], ["Hf", 0.2355, 0.027, 0.7194], ["O", 0.544, 0.1128, 0.8263], ["O", 0.2348, 0.1852, 0.7525], ["O", 0.009, 0.0084, 0.9631], ["O", 0.1542, 0.3592, 0.6392], ["N", 0.3398, 0.6578, 0.6402], ["Hf", 0.606, 0.1034, 0.8722], ["O", 0.1201, 0.569, 0.6907], ["N", 0.6482, 0.3378, 0.9589], ["O", 0.4372, 0.4914, 0.7437], ["N", 0.8306, 0.4399, 0.8071], ["Ge", 0.5552, 0.3772, 0.7167], ["Hf", 0.8998, 0.845, 0.7202], ["Hf", 0.7646, 0.9452, 0.837], ["O", 0.7072, 0.7555, 0.8042], ["Ge", 0.9893, 0.5585, 0.8304], ["O", 0.8851, 0.8604, 0.8536], ["Hf", 0.6127, 0.3418, 0.8259], ["Ge", 0.9264, 0.5285, 0.7095], ["O", 0.1664, 0.332, 0.9652], ["Hf", 0.679, 0.1828, 0.9403], ["Ge", 0.2862, 0.7264, 0.7087]]}, "structure_after_r2scan": {"lattice_angstrom": [[9.228, 5.328, 0.0], [-9.228, 5.328, 0.0], [0.0, 0.0, 45.565]], "sites_fractional": [["Si", 0.0011, 0.5026, 0.6009], ["Si", 0.17, 0.8344, 0.6007], ["Si", 0.0007, 0.9999, 0.6016], ["Si", 0.1656, 0.337, 0.603], ["Si", 0.3383, 0.6687, 0.6021], ["Si", 0.3354, 0.1713, 0.6025], ["Si", 0.5007, 0.4995, 0.5992], ["Si", 0.668, 0.8366, 0.6007], ["Si", 0.5023, 0.0017, 0.6021], ["Si", 0.6661, 0.3324, 0.6009], ["Si", 0.8335, 0.669, 0.6014], ["Si", 0.8345, 0.1703, 0.6019], ["C", 0.1701, 0.6678, 0.5877], ["C", 0.3359, 0.0041, 0.5887], ["C", 0.1678, 0.1702, 0.5893], ["C", 0.334, 0.4998, 0.5877], ["C", 0.501, 0.8357, 0.5877], ["C", 0.5014, 0.3339, 0.5871], ["C", 0.6669, 0.6681, 0.5874], ["C", 0.8353, 0.0032, 0.5882], ["C", 0.6674, 0.1679, 0.5875], ["C", 0.8329, 0.5005, 0.5885], ["C", 0.0017, 0.8338, 0.587], ["C", 0.0007, 0.3354, 0.5878], ["Si", 0.1675, 0.6668, 0.5463], ["Si", 0.3339, 0.0009, 0.5467], ["Si", 0.1669, 0.1676, 0.5469], ["Si", 0.3329, 0.4997, 0.5463], ["Si", 0.4996, 0.8336, 0.5463], ["Si", 0.4999, 0.3329, 0.5459], ["Si", 0.6669, 0.6671, 0.546], ["Si", 0.8337, 0.0007, 0.5465], ["Si", 0.6667, 0.1667, 0.5462], ["Si", 0.8333, 0.5, 0.5464], ["Si", 0.0001, 0.8332, 0.5461], ["Si", 0.0002, 0.3334, 0.5464], ["C", 0.1667, 0.5, 0.5325], ["C", 0.3333, 0.8333, 0.5325], ["C", 0.1667, 1.0, 0.5325], ["C", 0.3333, 0.3333, 0.5325], ["C", 0.5, 0.6667, 0.5325], ["C", 0.5, 0.1667, 0.5325], ["C", 0.6667, 0.5, 0.5325], ["C", 0.8333, 0.8333, 0.5325], ["C", 0.6667, 1.0, 0.5325], ["C", 0.8333, 0.3333, 0.5325], ["C", 0.0, 0.6667, 0.5325], ["C", 0.0, 0.1667, 0.5325], ["Si", 0.1667, 0.5, 0.4909], ["Si", 0.3333, 0.8333, 0.4909], ["Si", 0.1667, 1.0, 0.4909], ["Si", 0.3333, 0.3333, 0.4909], ["Si", 0.5, 0.6667, 0.4909], ["Si", 0.5, 0.1667, 0.4909], ["Si", 0.6667, 0.5, 0.4909], ["Si", 0.8333, 0.8333, 0.4909], ["Si", 0.6667, 1.0, 0.4909], ["Si", 0.8333, 0.3333, 0.4909], ["Si", 0.0, 0.6667, 0.4909], ["Si", 0.0, 0.1667, 0.4909], ["C", 0.1667, 0.6667, 0.4771], ["C", 0.3333, 0.0, 0.4771], ["C", 0.1667, 0.1667, 0.4771], ["C", 0.3333, 0.5, 0.4771], ["C", 0.5, 0.8333, 0.4771], ["C", 0.5, 0.3333, 0.4771], ["C", 0.6667, 0.6667, 0.4771], ["C", 0.8333, 0.0, 0.4771], ["C", 0.6667, 0.1667, 0.4771], ["C", 0.8333, 0.5, 0.4771], ["C", 0.0, 0.8333, 0.4771], ["C", 0.0, 0.3333, 0.4771], ["Si", 0.1667, 0.6667, 0.4356], ["Si", 0.3333, 0.0, 0.4356], ["Si", 0.1667, 0.1667, 0.4356], ["Si", 0.3333, 0.5, 0.4356], ["Si", 0.5, 0.8333, 0.4356], ["Si", 0.5, 0.3333, 0.4356], ["Si", 0.6667, 0.6667, 0.4356], ["Si", 0.8333, 0.0, 0.4356], ["Si", 0.6667, 0.1667, 0.4356], ["Si", 0.8333, 0.5, 0.4356], ["Si", 0.0, 0.8333, 0.4356], ["Si", 0.0, 0.3333, 0.4356], ["C", 1.0, 0.5, 0.422], ["C", 0.1667, 0.8333, 0.422], ["C", 0.0, 0.0, 0.422], ["C", 0.1667, 0.3333, 0.422], ["C", 0.3333, 0.6667, 0.422], ["C", 0.3333, 0.1667, 0.422], ["C", 0.5, 0.5, 0.422], ["C", 0.6667, 0.8333, 0.422], ["C", 0.5, 1.0, 0.422], ["C", 0.6667, 0.3333, 0.422], ["C", 0.8333, 0.6667, 0.422], ["C", 0.8333, 0.1667, 0.422], ["Si", 1.0, 0.5, 0.3804], ["Si", 0.1667, 0.8333, 0.3804], ["Si", 0.0, 0.0, 0.3804], ["Si", 0.1667, 0.3333, 0.3804], ["Si", 0.3333, 0.6667, 0.3804], ["Si", 0.3333, 0.1667, 0.3804], ["Si", 0.5, 0.5, 0.3804], ["Si", 0.6667, 0.8333, 0.3804], ["Si", 0.5, 1.0, 0.3804], ["Si", 0.6667, 0.3333, 0.3804], ["Si", 0.8333, 0.6667, 0.3804], ["Si", 0.8333, 0.1667, 0.3804], ["C", 0.1667, 0.6667, 0.3666], ["C", 0.3333, 0.0, 0.3666], ["C", 0.1667, 0.1667, 0.3666], ["C", 0.3333, 0.5, 0.3666], ["C", 0.5, 0.8333, 0.3666], ["C", 0.5, 0.3333, 0.3666], ["C", 0.6667, 0.6667, 0.3666], ["C", 0.8333, 0.0, 0.3666], ["C", 0.6667, 0.1667, 0.3666], ["C", 0.8333, 0.5, 0.3666], ["C", 0.0, 0.8333, 0.3666], ["C", 0.0, 0.3333, 0.3666], ["H", 0.1667, 0.6667, 0.3431], ["H", 0.3333, 0.0, 0.3431], ["H", 0.1667, 0.1667, 0.3431], ["H", 0.3333, 0.5, 0.3431], ["H", 0.5, 0.8333, 0.3431], ["H", 0.5, 0.3333, 0.3431], ["H", 0.6667, 0.6667, 0.3431], ["H", 0.8333, 0.0, 0.3431], ["H", 0.6667, 0.1667, 0.3431], ["H", 0.8333, 0.5, 0.3431], ["H", 0.0, 0.8333, 0.3431], ["H", 0.0, 0.3333, 0.3431], ["Si", 0.9977, 0.496, 0.9994], ["Si", 0.1662, 0.8291, 0.9996], ["Si", 0.0013, 0.9983, 0.9998], ["Si", 0.1661, 0.3283, 0.0021], ["Si", 0.3275, 0.6585, 0.0003], ["Si", 0.3306, 0.1642, 0.9999], ["Si", 0.499, 0.4998, 0.0008], ["Si", 0.6679, 0.833, 0.9989], ["Si", 0.4997, 0.998, 0.0017], ["Si", 0.6609, 0.3326, 0.9975], ["Si", 0.832, 0.6688, 0.9984], ["Si", 0.8319, 0.1643, 0.0002], ["C", 0.1631, 0.6629, 0.0145], ["C", 0.332, 0.9978, 0.0135], ["C", 0.1648, 0.1629, 0.0144], ["C", 0.3314, 0.4959, 0.0146], ["C", 0.4983, 0.8286, 0.0131], ["C", 0.497, 0.3312, 0.0136], ["C", 0.6662, 0.667, 0.0136], ["C", 0.834, 0.9986, 0.0134], ["C", 0.6659, 0.1674, 0.0136], ["C", 0.8304, 0.4989, 0.012], ["C", 0.0003, 0.8321, 0.0132], ["C", 0.999, 0.3306, 0.0138], ["Si", 0.166, 0.6661, 0.0553], ["Si", 0.3328, 0.9997, 0.0551], ["Si", 0.1662, 0.1658, 0.0555], ["Si", 0.3332, 0.4996, 0.0556], ["Si", 0.4997, 0.8319, 0.0549], ["Si", 0.4999, 0.3328, 0.0549], ["Si", 0.6671, 0.6671, 0.0549], ["Si", 0.8336, 0.9997, 0.0549], ["Si", 0.6667, 0.1676, 0.055], ["Si", 0.8328, 0.4999, 0.0543], ["Si", 0.0001, 0.833, 0.0548], ["Si", 0.9997, 0.333, 0.0553], ["C", 0.1667, 0.5, 0.069], ["C", 0.3333, 0.8333, 0.069], ["C", 0.1667, 1.0, 0.069], ["C", 0.3333, 0.3333, 0.069], ["C", 0.5, 0.6667, 0.069], ["C", 0.5, 0.1667, 0.069], ["C", 0.6667, 0.5, 0.069], ["C", 0.8333, 0.8333, 0.069], ["C", 0.6667, 1.0, 0.069], ["C", 0.8333, 0.3333, 0.069], ["C", 0.0, 0.6667, 0.069], ["C", 0.0, 0.1667, 0.069], ["Si", 0.1667, 0.5, 0.1105], ["Si", 0.3333, 0.8333, 0.1105], ["Si", 0.1667, 1.0, 0.1105], ["Si", 0.3333, 0.3333, 0.1105], ["Si", 0.5, 0.6667, 0.1105], ["Si", 0.5, 0.1667, 0.1105], ["Si", 0.6667, 0.5, 0.1105], ["Si", 0.8333, 0.8333, 0.1105], ["Si", 0.6667, 1.0, 0.1105], ["Si", 0.8333, 0.3333, 0.1105], ["Si", 0.0, 0.6667, 0.1105], ["Si", 0.0, 0.1667, 0.1105], ["C", 0.1667, 0.6667, 0.1244], ["C", 0.3333, 0.0, 0.1244], ["C", 0.1667, 0.1667, 0.1244], ["C", 0.3333, 0.5, 0.1244], ["C", 0.5, 0.8333, 0.1244], ["C", 0.5, 0.3333, 0.1244], ["C", 0.6667, 0.6667, 0.1244], ["C", 0.8333, 0.0, 0.1244], ["C", 0.6667, 0.1667, 0.1244], ["C", 0.8333, 0.5, 0.1244], ["C", 0.0, 0.8333, 0.1244], ["C", 0.0, 0.3333, 0.1244], ["Si", 0.1667, 0.6667, 0.1658], ["Si", 0.3333, 0.0, 0.1658], ["Si", 0.1667, 0.1667, 0.1658], ["Si", 0.3333, 0.5, 0.1658], ["Si", 0.5, 0.8333, 0.1658], ["Si", 0.5, 0.3333, 0.1658], ["Si", 0.6667, 0.6667, 0.1658], ["Si", 0.8333, 0.0, 0.1658], ["Si", 0.6667, 0.1667, 0.1658], ["Si", 0.8333, 0.5, 0.1658], ["Si", 0.0, 0.8333, 0.1658], ["Si", 0.0, 0.3333, 0.1658], ["C", 1.0, 0.5, 0.1795], ["C", 0.1667, 0.8333, 0.1795], ["C", 0.0, 0.0, 0.1795], ["C", 0.1667, 0.3333, 0.1795], ["C", 0.3333, 0.6667, 0.1795], ["C", 0.3333, 0.1667, 0.1795], ["C", 0.5, 0.5, 0.1795], ["C", 0.6667, 0.8333, 0.1795], ["C", 0.5, 1.0, 0.1795], ["C", 0.6667, 0.3333, 0.1795], ["C", 0.8333, 0.6667, 0.1795], ["C", 0.8333, 0.1667, 0.1795], ["Si", 1.0, 0.5, 0.221], ["Si", 0.1667, 0.8333, 0.221], ["Si", 0.0, 0.0, 0.221], ["Si", 0.1667, 0.3333, 0.221], ["Si", 0.3333, 0.6667, 0.221], ["Si", 0.3333, 0.1667, 0.221], ["Si", 0.5, 0.5, 0.221], ["Si", 0.6667, 0.8333, 0.221], ["Si", 0.5, 1.0, 0.221], ["Si", 0.6667, 0.3333, 0.221], ["Si", 0.8333, 0.6667, 0.221], ["Si", 0.8333, 0.1667, 0.221], ["C", 0.1667, 0.6667, 0.2349], ["C", 0.3333, 0.0, 0.2349], ["C", 0.1667, 0.1667, 0.2349], ["C", 0.3333, 0.5, 0.2349], ["C", 0.5, 0.8333, 0.2349], ["C", 0.5, 0.3333, 0.2349], ["C", 0.6667, 0.6667, 0.2349], ["C", 0.8333, 0.0, 0.2349], ["C", 0.6667, 0.1667, 0.2349], ["C", 0.8333, 0.5, 0.2349], ["C", 0.0, 0.8333, 0.2349], ["C", 0.0, 0.3333, 0.2349], ["H", 0.1667, 0.6667, 0.2584], ["H", 0.3333, 0.0, 0.2584], ["H", 0.1667, 0.1667, 0.2584], ["H", 0.3333, 0.5, 0.2584], ["H", 0.5, 0.8333, 0.2584], ["H", 0.5, 0.3333, 0.2584], ["H", 0.6667, 0.6667, 0.2584], ["H", 0.8333, 0.0, 0.2584], ["H", 0.6667, 0.1667, 0.2584], ["H", 0.8333, 0.5, 0.2584], ["H", 0.0, 0.8333, 0.2584], ["H", 0.0, 0.3333, 0.2584], ["O", 0.8255, 0.1784, 0.6376], ["N", 0.8786, 0.1917, 0.7682], ["O", 0.6787, 0.5036, 0.8477], ["O", 0.3647, 0.5447, 0.8555], ["O", 0.7776, 0.2129, 0.8998], ["N", 0.1887, 0.9574, 0.8409], ["Hf", 0.554, 0.6392, 0.7284], ["Hf", 0.5992, 0.4685, 0.9335], ["N", 0.5686, 0.4561, 0.6893], ["Hf", 0.6668, 0.1385, 0.6649], ["O", 0.0721, 0.8383, 0.7474], ["N", 0.836, 0.6842, 0.9604], ["Hf", 0.8321, 0.8517, 0.9345], ["O", 0.6912, 0.0461, 0.7007], ["N", 0.3099, 0.6414, 0.9629], ["N", 0.5715, 0.804, 0.7569], ["O", 0.0242, 0.4165, 0.8511], ["Hf", 0.1707, 0.8666, 0.8828], ["O", 0.3934, 0.5362, 0.7977], ["Hf", 0.3665, 0.34, 0.78], ["O", 0.3506, 0.1941, 0.6389], ["O", 0.2395, 0.6535, 0.7472], ["O", 0.9736, 0.7987, 0.9071], ["Ge", 0.1564, 0.4754, 0.9477], ["O", 0.4065, 0.3478, 0.9099], ["Hf", 0.4448, 0.7397, 0.8713], ["O", 0.1683, 0.8169, 0.9636], ["Hf", 0.0232, 0.1204, 0.7721], ["O", 0.6596, 0.8293, 0.6365], ["N", 0.3801, 0.2244, 0.8193], ["Ge", 0.839, 0.3381, 0.7692], ["O", 0.8005, 0.5063, 0.9109], ["O", 0.7121, 0.7592, 0.695], ["O", 0.5507, 0.8225, 0.8231], ["O", 0.8755, 0.9775, 0.7418], ["O", 0.5854, 0.4117, 0.7873], ["O", 0.5341, 0.2303, 0.8701], ["N", 0.0788, 0.9654, 0.6962], ["O", 0.372, 0.8801, 0.8677], ["Hf", 0.2022, 0.4332, 0.8299], ["Hf", 0.3636, 0.8247, 0.9372], ["Ge", 0.5394, 0.7155, 0.7924], ["N", 0.9774, 0.7084, 0.8045], ["O", 0.1637, 0.2966, 0.7953], ["O", 0.9951, 0.651, 0.8609], ["Hf", 0.5459, 0.6694, 0.6624], ["O", 0.5163, 0.0211, 0.9129], ["Ge", 0.5036, 0.332, 0.6575], ["O", 0.9573, 0.9873, 0.8068], ["O", 0.1179, 0.3915, 0.9131], ["O", 0.5022, 0.5037, 0.9652], ["O", 0.0016, 0.9869, 0.6369], ["O", 0.0122, 0.5103, 0.6373], ["Hf", 0.0142, 0.8327, 0.658], ["Hf", 0.1447, 0.7237, 0.7743], ["O", 0.5054, 0.9956, 0.9656], ["O", 0.4337, 0.7238, 0.9126], ["Hf", 0.3331, 0.2276, 0.8727], ["Hf", 0.805, 0.6364, 0.8783], ["O", 0.3102, 0.1599, 0.9643], ["Ge", 0.0122, 0.8683, 0.8244], ["O", 0.8369, 0.6783, 0.6371], ["O", 0.6522, 0.8942, 0.8741], ["O", 0.1701, 0.8332, 0.6367], ["N", 0.9334, 0.5189, 0.7502], ["O", 0.6839, 0.6735, 0.9085], ["O", 0.7481, 0.6489, 0.7441], ["Ge", 0.1698, 0.5211, 0.6522], ["O", 0.5159, 0.0087, 0.638], ["Hf", 0.1763, 0.1595, 0.9346], ["O", 0.1772, 0.7275, 0.913], ["Hf", 0.7078, 0.0271, 0.7423], ["O", 0.8219, 0.1607, 0.9643], ["N", 0.0028, 0.4903, 0.9612], ["O", 0.1584, 0.2615, 0.8603], ["O", 0.3028, 0.9246, 0.7856], ["N", 0.2295, 0.0632, 0.9008], ["O", 0.649, 0.3197, 0.6381], ["Ge", 0.3488, 0.0376, 0.8169], ["O", 0.6646, 0.2224, 0.7495], ["O", 0.9397, 0.6742, 0.6949], ["O", 0.3067, 0.8734, 0.7093], ["O", 0.5166, 0.1878, 0.6875], ["O", 0.8229, 0.1232, 0.849], ["Hf", 0.9759, 0.2396, 0.8845], ["N", 0.4237, 0.6617, 0.6981], ["Hf", 0.9801, 0.6448, 0.9374], ["Hf", 0.7758, 0.591, 0.7834], ["O", 0.6882, 0.8449, 0.9628], ["O", 0.7988, 0.3656, 0.6951], ["O", 0.9664, 0.0783, 0.9112], ["O", 0.1484, 0.5889, 0.809], ["O", 0.5049, 0.491, 0.6366], ["Hf", 0.2275, 0.9987, 0.7241], ["O", 0.5375, 0.0881, 0.826], ["O", 0.2211, 0.1509, 0.7549], ["O", 0.0102, 0.0021, 0.9627], ["O", 0.1584, 0.3553, 0.6395], ["N", 0.3464, 0.6579, 0.6403], ["Hf", 0.6, 0.0787, 0.8724], ["O", 0.122, 0.5533, 0.6919], ["N", 0.6449, 0.3276, 0.9594], ["O", 0.4323, 0.446, 0.7434], ["N", 0.8202, 0.413, 0.8059], ["Ge", 0.628, 0.3416, 0.7105], ["Hf", 0.895, 0.8236, 0.7194], ["Hf", 0.7631, 0.926, 0.8363], ["O", 0.7056, 0.7191, 0.8021], ["Ge", 0.9826, 0.5402, 0.8293], ["O", 0.8778, 0.8329, 0.8529], ["Hf", 0.6048, 0.3185, 0.8264], ["Ge", 0.9488, 0.5281, 0.7097], ["O", 0.1672, 0.3254, 0.9649], ["Hf", 0.6749, 0.1715, 0.9405], ["Ge", 0.2954, 0.7043, 0.7112]]}, "definitions": "The barrier for holes is the channel's valence edge less the insulator's, and that for electrons is the insulator's conduction edge less the channel's. By our own rule, the glass's valence edge passes over one filled level for every 20 anions, which in oxides usually puts it 0.2 to 0.7 eV under the highest, and with nitrogen can put it further. Its conduction edge passes over up to as many empty levels that are spread over fewer than ten atoms.", "run_times": ["r²SCAN and HSE06 on the channel's crystal (8 atoms): 8 s on 16 vCPUs (Intel Xeon).", "melt, quench and vibrations of the glass with PET-MAD, 6 runs (104 atoms): 979 to 2,378 s each on 4 vCPUs (AMD EPYC, Intel Xeon).", "r²SCAN relaxation of the glass in the DFT code, 6 runs (104 atoms): 455 to 1,725 s each on 16 vCPUs (Intel Xeon).", "levels of the glass in the DFT code, once with HSE06 and twice with dielectric-dependent PBE0, 6 runs (104 atoms): 422 to 875 s each on 16 vCPUs (AMD EPYC, Intel Xeon).", "melt and quench of the insulator on the channel with PET-MAD, 10 runs (283 atoms): 790 to 2,731 s each on 16 vCPUs (AMD EPYC, Intel Xeon).", "r²SCAN relaxation of the stack in the DFT code, 10 runs (379 atoms): 293 to 1,492 s each on 16 vCPUs (Intel Xeon)."]}